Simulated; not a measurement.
{"formula": "BaIr2P2", "space_group": "P3_221", "property": "band gap", "method": {"name": "HSE06, without phonons or spin–orbit coupling, but for the values that name the coupling", "program": "dft", "known_error": "In our tests on nine compounds of Pd, Pt or Ir without moments, none an oxide, fluoride or chloride, HSE06 missed the measured gap by 0.3 eV on average, either way."}, "notes": ["In our tests on eight semiconductors of Ru or Ir, HSE06's gaps were 0.3 eV wider than measured on average, and r²SCAN's were the nearer in six.", "HSE06's band edges were sought on its k-mesh, at points where the ground state's bands lie at or near their edges, and where its own levels pointed to a narrower gap. So a place that symmetry doesn't fix is usually taken from those bands, and is only rough.", "The change that spin–orbit coupling makes to the gap is from HSE06 made self-consistent with it.", "Coordinates of k are in the reciprocal axes of the conventional cell.", "The remaining notes are on the crystal's structure and ground state.", "The ground state's two gaps alone don't show whether spin–orbit coupling has inverted the bands."], "structure": {"cell": {"a": 6.851, "c": 7.23}, "sites": [["Ba", "3a", 0.4052, 0, "2/3"], ["Ir", "3a", 0.8788, 0, "2/3"], ["Ir", "3b", 0.4937, 0, "1/6"], ["P", "6c", 0.1297, 0.7909, 0.0412]], "relaxed_in": "r²SCAN", "starting_structure": "a guess, made by putting other elements into another crystal's structure, and relaxing or resizing it with learned potentials"}, "values": {"band_gap_eV": 0.47, "gap_type": "indirect, but nearly direct", "valence_top_at": "near k = (0.22, 0, 0.11)", "conduction_bottom_at": "near k = (0, 0.27, 0.22)", "least_direct_gap_eV": 0.5, "least_direct_gap_at": "near k = (0.22, 0, 0.11)", "band_gap_with_spin_orbit_eV": 0.34, "gap_type_with_spin_orbit": "indirect", "least_direct_gap_with_spin_orbit_eV": 0.44}, "ground_state": {"method": "r²SCAN", "program": "dft", "energy_above_hull_meV_per_atom": 25, "band_gap_eV": 0.24, "band_gap_with_spin_orbit_eV": 0.13, "magnetic_order": "none"}, "notes_on_the_results": {"notes": ["At their nearest, the two edges' k-points lie 0.28 Å⁻¹ apart.", "The remaining notes are on the crystal's structure and ground state.", "The crystal lies 25 meV per atom above another structure of this formula, one from Alexandria in space group C2/c."]}, "run_times": {"this_property": ["HSE06 single point with band energies, 6 runs (15 atoms): from 38 s (36 k-points, bands at 12 k-points) to 2.8 min (4×4×4 k-mesh, bands at 15 k-points) on 16 vCPUs, summing to 7.7 min.", "HSE06+SOC single point with band energies, 3 runs (15 atoms, 36 k-points): from 11 min (bands at 4 k-points) to 18 min (bands at 11 k-points) on 32 vCPUs (Intel Xeon), summing to 45 min.", "Together these used 26 vCPU-hours."]}}